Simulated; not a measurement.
{"formula": "MgAg5Zn6", "space_group": "Immm", "property": "Bader charges", "method": {"name": "r²SCAN, with Bader's analysis of the density", "program": "our DFT code", "known_error": "In our tests on over 100 crystals, our DFT code's and VASP's mean charges of an element differed by 0.01 e in the median, and by about 0.3 e at most, in perchlorates, where our DFT code's match a calculation with all the electrons."}, "notes": ["Sites are numbered by element in the order of the structure's list, and are given only where an element's atoms differ by 0.05 e or more.", "A Bader charge is not an oxidation state: in a salt it's usually smaller, and in an alloy it also counts how the atoms share the space.", "Our own script averages the atoms' charges, and gives any maximum of the density on a bond between two like atoms of a non-metal or metalloid to those atoms.", "Electrons between the atoms, as in an electride, count as an atom's unless the density has a maximum there."], "values": {"mean_charges_e": {"Mg": 1.57, "Ag": -0.41, "Zn": 0.08}, "charges_of_unlike_sites_e": {"Ag1": -0.35, "Ag2": -0.28, "Ag3": -0.57, "Zn1": -0.02, "Zn2": 0.13}, "mean_basin_volumes_Å3": {"Mg": 6.0, "Ag": 18.7, "Zn": 14.8}}, "structure": {"cell": {"a": 4.213, "b": 7.111, "c": 12.585}, "sites": [["Mg", "2a", 0, 0, 0], ["Ag", "2d", 0.5, 0, 0.5], ["Ag", "4i", 0, 0, 0.3286], ["Ag", "4j", 0.5, 0, 0.1595], ["Zn", "4h", 0, 0.2368, 0.5], ["Zn", "8l", 0, 0.2575, 0.1695]], "relaxed_in": "r²SCAN", "starting_structure": "a calculated one from the Alexandria database"}, "ground_state": {"method": "r²SCAN", "program": "our DFT code", "energy_above_hull_meV_per_atom": 42, "magnetic_order": "none"}, "run_times": {"this_property": ["Our DFT code, r²SCAN single point with Bader charges (12 atoms, 480 k-points): 20 s on 16 vCPUs (Intel Xeon)."]}}